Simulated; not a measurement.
{"formula": "La2Pd8B", "space_group": "Amm2", "property": "optical response and colour of a metal", "method": {"name": "r²SCAN", "program": "dft", "known_error": "In our tests on 21 metals, its reflectance near 633 nm missed the measured one by 4 percentage points in the median, but by 19 to 28 in copper, TiN and AuAl₂, and in an earlier test by 38 in VN."}, "notes": ["The spectrum is that of independent particles, without local fields or spin–orbit coupling. The free electrons' damping isn't calculated, but taken as 0.1 eV. The transitions between bands are smeared by 0.1 eV, and their lifetimes, which would smooth peaks and dips, are left out.", "A reflectance is a flat surface's at normal incidence, and the colour is that of its mirror reflection in daylight. They and ε are means over polarisations. The film is free-standing and has that mean ε, and the sunlight is AM1.5G. The sphere is far smaller than the wavelength, and a value for a range is a mean over photon energy.", "r²SCAN misplaces the f levels of La, so the transitions from or to them are unreliable.", "The lowest plasmon is taken as the first energy at which ε₁ rises through zero with an ε₂ under 2, or under 5 if that zero is sharp. The strongest peak of energy loss can lie far higher. Over 8 eV ε₁ often grazes zero, so the plasmon can be many eV wide, and another zero could have counted. Its energy hasn't been tested against measurement."], "structure": {"cell": {"a": 4.349, "b": 16.891, "c": 5.316}, "sites": [["La", "4d", 0, 0.1223, 0], ["Pd", "2a", 0, 0, 0.4682], ["Pd", "2b", 0.5, 0, 0.883], ["Pd", "4d", 0, 0.197, 0.5001], ["Pd", "4e", 0.5, 0.1024, 0.4815], ["Pd", "4e", 0.5, 0.2467, 0.2371], ["B", "2b", 0.5, 0, 0.2779]], "relaxed_in": "r²SCAN", "starting_structure": "a calculated one, made by putting other elements into a structure from the Materials Project or the Crystallography Open Database and relaxing it with the learned potential PET-OMat"}, "values": {"unscreened_plasma_energy_of_free_electrons_eV": 3.27, "least_unscreened_plasma_energy_over_polarisations_eV": 2.65, "polarisation_of_plasmon_and_onset": "along a", "lowest_plasmon_eV": 8.96, "interband_onset_eV": null, "reflectance_percent": {"450 nm": 52, "550 nm": 57, "633 nm": 57, "650 nm": 58}, "permittivity_at_633_nm": {"ε1": -1.5, "ε2": 23}, "interband_ε2": {"0.5 eV": 41, "0.75 eV": 38, "1 eV": 34, "1.25 eV": 28, "1.5 eV": 26, "2 eV": 22, "3 eV": 13, "5 eV": 7.1}, "plasmonic_quality_−ε1/ε2_at_633_nm": 0.06, "colour_CIELAB": {"L*": 80, "a*": -2, "b*": 4, "C*": 4}, "sunlight_absorbed_by_an_opaque_piece_percent": 43, "daylight_through_a_10_nm_film_percent": 21, "width_of_hyperbolic_range_eV": 0.0, "absorption_of_a_small_sphere_in_water_um2_per_um3": {"400 to 700 nm": 15, "700 to 1350 nm": 4.7}, "mean_interband_ε2_from_800_to_2500_nm": 33}, "ground_state": {"method": "r²SCAN", "program": "dft", "energy_above_hull_meV_per_atom": 22, "magnetic_order": "none"}, "notes_on_the_results": {"notes": ["The free electrons' plasma energy is 3.27 eV (3.8 along a, 2.6 along b and 3.3 along c). The plasmon is given for light polarised along a, where the crystal conducts best. That polarisation's ε₁ first rises through zero at 1.03 eV, but with an ε₂ of 26 that is too damped to count as a plasmon. The lowest zero that is sharp, or has little loss, is the plasmon at 8.96 eV.", "For light polarised along a, the ε₂ of the transitions between bands is already over 1 at 0.3 eV, the lowest energy that is looked at, so no onset is given. A clear window, in which it stays under 1 just above the plasmon, is looked for only where the plasmon lies under 5 eV.", "At 633 nm, by axis, ε is −4.5 + 24i along a, −1.4 + 26i along b and 1.4 + 20i along c. Depending on the polarisation, it reflects 60% along a, 59% along b and 53% along c, a contrast of 8 points by the unrounded values.", "The absorption of a small sphere of it in water has no strong, clear peak between 0.5 and 5 eV, but rises to 72 μm² per μm³ by 5 eV. The sphere's plasmon needs ε₁ near −3.5 and a small ε₂.", "From 1.67 eV to 2.31 eV, ε₁ is negative for one polarisation and positive for another, and that is the widest of several such stretches. But to count as hyperbolic it has to be larger in size than ε₂ in both, and no such range is 0.05 eV wide. Within that stretch it comes nearest at 2.12 eV, where ε is −5.4 + 21i along a, −0.47 + 23i along b and 2.8 + 20i along c."]}, "run_times": {"this_property": ["r²SCAN single point with independent-particle optics (11 atoms, 320 k-points, 160-point k-mesh for the optics, 208 bands, k·p interpolation between the k-points): 3.9 min on 4 vCPUs (AMD EPYC)."]}}